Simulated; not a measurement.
{"formula": "LaZn2Al5", "space_group": "Immm", "property": "electric field gradients and quadrupole couplings", "method": {"name": "r²SCAN", "program": "dft", "known_error": "In our tests on 74 crystals, 83 quadrupole couplings of various elements lay typically 10% from the measured ones, and within 25% four times in five, though small ones can be far off."}, "notes": ["The gradients are for atoms at rest. Vzz is the tensor's principal value of largest size. A coupling is the size of eQVzz/h, for the isotope's tabulated quadrupole moment Q (Stone, IAEA, INDC(NDS)-0833, 2021). A site's number counts its element's sites in the structure's order."], "caution": "Some of these results are doubtful; see the notes after them.", "values": {"sites": {"La": {"Vzz_1e21_V_per_m2": -3.49, "asymmetry": 0.96, "isotope": "139La", "quadrupole_coupling_size_MHz": 17.4, "highest_NQR_line_MHz": 3.36}, "Zn": {"Vzz_1e21_V_per_m2": 0.69, "asymmetry": 0.47, "isotope": "67Zn", "quadrupole_coupling_size_MHz": 2.05, "highest_NQR_line_MHz": 0.591}, "Al1": {"Vzz_1e21_V_per_m2": 1.04, "asymmetry": 0.86, "Vzz_axis": "along a", "isotope": "27Al", "quadrupole_coupling_size_MHz": 3.7, "highest_NQR_line_MHz": 1.0}, "Al2": {"Vzz_1e21_V_per_m2": -1.3, "asymmetry": 0.01, "Vzz_axis": "along b (towards a neighbouring Al)", "isotope": "27Al", "quadrupole_coupling_size_MHz": 4.62, "highest_NQR_line_MHz": 1.39}}}, "structure": {"cell": {"a": 4.089, "b": 7.334, "c": 9.949}, "sites": [["La", "2a", 0, 0, 0], ["Zn", "4j", 0.5, 0, 0.2477], ["Al", "2d", 0.5, 0, 0.5], ["Al", "8l", 0, 0.186, 0.3579]], "relaxed_in": "r²SCAN", "starting_structure": "a calculated one from the Alexandria database"}, "ground_state": {"method": "r²SCAN", "program": "dft", "energy_above_hull_meV_per_atom": 86, "magnetic_order": "none"}, "notes_on_the_results": {"notes": ["By Löwdin's projections, Al1's p orbital along the axis of Vzz holds 0.68 electrons, and the two across it 0.85 each on average; Al2's p orbital along the axis of Vzz holds 0.87 electrons, and the two across it 0.76 each on average. These counts move charge from anions to cations, so they compare only between sites with like neighbours, and to about 0.03 electron. In our tests an imbalance of under 0.2 electron followed the gradient poorly.", "At La and Zn, a coarser mesh of k-points may change the gradient by up to a quarter, or by 0.04 × 10²¹ V/m² where it is small.", "Where the asymmetry is near 1, Vzz's sign and axis say little."]}, "run_times": {"this_property": ["r²SCAN single point with electric field gradients, 2 runs (8 atoms): 7 s (1,536 k-points) and 10 s (2,880 k-points) on 16 vCPUs (AMD EPYC).", "r²SCAN single point (8 atoms, 576 k-points): 23 s on 4 vCPUs (Intel Xeon).", "Together these used 6.1 vCPU-minutes."]}}